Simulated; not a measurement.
{"property": "capture of carriers at a defect's level", "host": "α-Al₂O₃", "formula": "Al2O3", "space_group": "R-3c", "defect": "Se on a site of O", "symbol": "Se_O", "level": "(+1/0)", "series": ["Capture at the levels of Se_O in α-Al₂O₃", "Capture at the (+1/0) level of Se_O in α-Al₂O₃, alone and with a neighbouring defect", "Capture at the (+1/0) level of defects on a site of O in α-Al₂O₃", "Capture at the (+1/0) level of Se on an anion's site, in several hosts"], "method": "Every value is calculated by DFT, and not measured, in our plane-wave PAW DFT code. Each is under its method's name: the screened hybrid HSE06; DD-r²SCAN, which is r²SCAN with a share of 1/ε∞ = 0.322 of unscreened exact exchange; the middle-range hybrid HISS; or plain r²SCAN, whose gap is too narrow. The cell has 190 sites, on r²SCAN's lattice, with one mean-value k-point and smooth cutoffs centred on 510 eV (HSE06 and HISS) and 540 eV (DD-r²SCAN and r²SCAN). Each charge's start came from a search of many sites, shapes and spins in r²SCAN and HSE06. HSE06 relaxed those starts. To find two states that a downhill path joins, one charge's structure is then given the other charge and relaxed. Each method relaxed both states at those spins, and followed each along the line through the minima, with closed shells kept unpolarised. Lower electronic states were searched for at both minima's structures, and not at the other points. The points take a looser SCF tolerance than the default, which moved a test's energy by under 0.2 meV. Where the carrier leaves its orbital on the defect, the difference of the two curves is extended as a straight line. Levels have Kumagai and Oba's correction (Phys. Rev. B 89, 195205), and count from that method's own band edges. The ions beyond the cell are added, as a second vibration that a point charge displaces, to the relaxation energies, Huang–Rhys factors, light, barriers and cross-sections. Cross-sections follow Alkauskas, Yan and Van de Walle (Phys. Rev. B 90, 075202), on each method's anharmonic curves. All take HSE06's electron–phonon coupling with the bands within 26 meV of the edge, uncorrected for the cell's charge, and a point charge's Sommerfeld factor at HSE06's harmonic mean mass. That analysis is by our own code. There is no spin–orbit coupling, dispersion term, vibrational entropy or narrowing of the gap by vibrations.", "lab_check": {"result": "This kind missed most of the marks that were set before it was compared with measurements. Only its levels passed. The figures are HSE06's, mostly for Si, Ge and GaN, and no gate oxide or silicon nitride was checked.", "levels": "Passed in HSE06 and DD-r²SCAN, and missed in the other two. 55 of 57 were found, and missed by 0.13 eV on average (10% of the gap), and by up to 0.67. DD-r²SCAN's missed by 0.13, HISS's by 0.18 and r²SCAN's by 0.28. Differences within a host missed by 0.14 eV, which is 90% of their mean size, though those over 0.2 eV had the right sign in 93% of pairs. The only three in oxides (Ga₂O₃ and ZnO) were all about 0.4 eV too shallow (34 to 71% of their depth). HSE06's gaps of GaN and AlN are 8% too narrow, and the other hybrids' 5 to 16% too wide. Oxides' gaps may be further off.", "relaxation_energies": "Missed. 20 were too large by 0.17 eV on average (53% of the measured mean), as an offset and not a factor, and the other hybrids' were larger still. In GaN about 0.07 eV of that comes from how the measured ones are defined. Changes within a host were good to 28%, and those over 0.1 eV had the right sign in 96% of pairs. Ten phonon energies were 37% too low, largely as they leave out the ions beyond the cell.", "light": "Missed. All 16 energies were too low, by 0.45 eV on average (17%; DD-r²SCAN's missed by 12% and HISS's by 11%) and by up to 1.3 in ZnO, though changes over 0.2 eV within a host all had the right sign. Ten widths in GaN were within 11% on average, but their order was unreliable.", "cross_sections": "Missed badly. 30 of 44 got a value. The 16 that release under three times their relaxation energy were off by a median factor of 10, and by up to 10⁵. The other 14 were off by a median factor of about 6,000, and by up to 10¹⁰ or more, nearly all too low, as were all 7 at attractive centres.", "barriers": "Missed. The cross-sections' own had a value for only 11, which missed by 0.02 eV on average, or as much as their size. Of the 16 classical barriers on the curves, 8 were under 0.1 eV, and the rest were 0.12 to 2.3 eV. So a high barrier or a small cross-section here doesn't show that the real capture is slow."}, "known_error": "A random sample, of 69 levels of 25 defects, was repeated in HSE06 in a cell about twice as large, at one k-point. In gaps over 2 eV the levels moved by 0.3% of the gap on average, the relaxation energies by 1.5% of their mean and the barriers by 5% of theirs. In narrower gaps those were 1.3%, 7% and 27%, the last mostly in a few cases. Cross-sections typically moved under twofold, but at worst by over 10⁵ (in Ge). By the later, fuller set of those repeats, about one in nine distances between the minima, and one in seven Huang–Rhys factors, moved by 10% or more. Searching 26 crossings in all coordinates changed their barriers by about 20% of their mean, and lowered 5 by over 0.1 eV. In a small cell, VASP's HSE06 repeated 172 sums of the two relaxation energies to 0.3% of their mean in the wider gaps, and to 0.5% in the narrower. In one more it ended in another electronic state, and was 55% higher. A barrier that rests on an extended curve is rough. Searching 47 defects again, with three times the random moves, found a state that was over 0.1 eV lower at 5 of their 154 stable charges (3%), all in oxides.", "definitions": "Q is the mass-weighted distance along the straight line from the higher charge's minimum (x = 0) to the lower's (x = 1). A charge's relaxation energy is its energy at the other's structure above its own minimum. Its phonon energy is from the cell's curvature along Q about that minimum, and its Huang–Rhys factor counts the phonons in its relaxation. A barrier on the curves is the least classical energy at which the two states meet, with the carrier at its band's edge. Tunnelling or a crossing off the line can make a real activation energy far lower, and a repulsive centre's field adds to it. Marcus's is (released − λ)²/4λ, for the mean relaxation energy λ, where the two are within twofold. A capture is inverted if it releases more than the final charge's relaxation energy. Light's energies are vertical ones, between the level and that band's edge. They're given where they lie in the gap and both charges keep the carrier on the defect, and don't show that it glows. A width is at half height, for a Gaussian. It takes one vibration along the line for all those in the cell, and so is narrower than they would give wherever soft and stiff ones both take part. A cross-section is for direct capture by many phonons alone, into one final structure, and is the coefficient over √(3kT/m), with the density-of-states mass. It leaves out capture through excited or hydrogen-like states, other vibrations, Auger capture and light, so a real one can be far larger. The carrier is taken to be in its band, though many oxides trap holes by themselves. A host's atom between the sites, with an empty site beside it, has sometimes just swung aside by about 1 Å, with its bonds whole. A small v is a vacancy.", "band_gap_eV": {"HSE06": 8.11, "DD-r²SCAN": 10.15, "HISS": 9.45, "r²SCAN": 7.15}, "level_above_valence_band_eV": {"HSE06": 2.35, "DD-r²SCAN": 3.32, "HISS": 2.88, "r²SCAN": 1.65}, "distance_between_the_minima_u½Å": {"HSE06": 1.34, "DD-r²SCAN": 1.39, "HISS": 1.4, "r²SCAN": 1.29}, "longest_move_of_an_atom_Å": {"HSE06": 0.14, "DD-r²SCAN": 0.14, "HISS": 0.14, "r²SCAN": 0.13}, "part_of_each_relaxation_energy_from_ions_beyond_the_cell_eV": 0.39, "states": [{"charge": 1, "net_spin_μB": 1, "structure_in_HSE06": "One Se lies on a 4-fold site of O, with 4 Al at 2.18 to 2.33 Å and 8 O at 2.67 to 2.78 Å. Only an atom's twelve nearest neighbours are counted, and others may be as near as the last.", "relaxation_energy_eV": {"HSE06": 1.14, "DD-r²SCAN": 1.22, "HISS": 1.23, "r²SCAN": 1.06}, "phonon_energy_meV": {"HSE06": 59, "DD-r²SCAN": 59, "HISS": 60, "r²SCAN": 58}, "Huang_Rhys_factor": {"HSE06": 16.0, "DD-r²SCAN": 18.0, "HISS": 18.0, "r²SCAN": 15.0}}, {"charge": 0, "net_spin_μB": 0, "structure_in_HSE06": "One Se lies on a 4-fold site of O, with 4 Al at 2.16 to 2.25 Å and 6 O at 2.73 to 2.78 Å.", "relaxation_energy_eV": {"HSE06": 1.22, "DD-r²SCAN": 1.3, "HISS": 1.3, "r²SCAN": 1.16}, "phonon_energy_meV": {"HSE06": 63, "DD-r²SCAN": 64, "HISS": 64, "r²SCAN": 63}, "Huang_Rhys_factor": {"HSE06": 17.0, "DD-r²SCAN": 18.0, "HISS": 18.0, "r²SCAN": 16.0}}], "electron_capture": {"reaction": "Se_O(+1) + e⁻ → Se_O(0)", "centre": "attractive", "energy_released_eV": {"HSE06": 5.77, "DD-r²SCAN": 6.83, "HISS": 6.56, "r²SCAN": 5.5}, "barrier_on_the_curves_eV": {"HSE06": "over 2.5", "DD-r²SCAN": "over 2.5", "HISS": "over 2.5", "r²SCAN": "over 2.5"}, "Marcus's_barrier_eV": {"HSE06": "over 2.5", "DD-r²SCAN": "over 2.5", "HISS": "over 2.5", "r²SCAN": "over 2.5"}, "emitted_light_eV": {"HSE06": 4.55, "DD-r²SCAN": 5.53, "HISS": 5.26, "r²SCAN": 4.34}, "its_width_at_0_K_eV": {"HSE06": 0.73, "DD-r²SCAN": 0.74, "HISS": 0.75, "r²SCAN": 0.71}, "absorbed_light_that_frees_the_carrier_eV": {"HSE06": 6.9, "DD-r²SCAN": 8.05, "HISS": 7.79, "r²SCAN": 6.55}, "doubts_on_the_cross_section": "In HSE06 the capture releases over three times its relaxation energy, where one vibration gives far too little, and other routes usually take over. The coupling along the line is very weak, as it is where symmetry forbids it, so other vibrations, or a band just past the edge, may carry the capture. An attractive centre often captures much faster through its hydrogen-like states.", "direct_multiphonon_cross_section_at_300_K_cm²": {"HSE06": "under 1e-24", "DD-r²SCAN": "under 1e-24", "HISS": "under 1e-24", "r²SCAN": "under 1e-24"}, "in_HSE06": {"coupling_eV_per_u½Å": 0.0012, "coupling_taken_at": "Se_O(0)", "Sommerfeld_factor_at_300_K": 10.0}}, "hole_capture": {"reaction": "Se_O(0) + h⁺ → Se_O(+1)", "centre": "neutral", "energy_released_eV": {"HSE06": 2.35, "DD-r²SCAN": 3.32, "HISS": 2.88, "r²SCAN": 1.65}, "Marcus's_barrier_eV": {"HSE06": 0.29, "DD-r²SCAN": 0.84, "HISS": 0.52, "r²SCAN": 0.07}, "emitted_light_eV": {"HSE06": 1.21, "DD-r²SCAN": 2.1, "HISS": 1.65, "r²SCAN": 0.6}, "its_width_at_0_K_eV": {"HSE06": 0.68, "DD-r²SCAN": 0.71, "HISS": 0.71}, "absorbed_light_that_frees_the_carrier_eV": {"HSE06": 3.57, "DD-r²SCAN": 4.61, "HISS": 4.19, "r²SCAN": 2.82}, "doubts_on_the_cross_section": "With the coupling at Se_O(0) instead, HSE06 gives 2e-19 cm².", "direct_multiphonon_cross_section_at_300_K_cm²": {"HSE06": 4e-18, "DD-r²SCAN": 5.1e-22, "HISS": 9.1e-20, "r²SCAN": 2.7e-16}, "its_range_among_the_hybrids_in_decades": 3.9, "in_HSE06": {"coupling_eV_per_u½Å": 0.018, "coupling_taken_at": "Se_O(+1)", "Sommerfeld_factor_at_300_K": 1.0, "coefficient_at_300_K_cm³_per_s": 3.2e-11, "cross_section_cm²": {"150 K": 4e-18, "450 K": 6.1e-18}, "its_activation_energy_near_300_K_eV": 0.02}}, "agreement_between_methods": {"the_level_lies": {"in the gap's lower half": "HSE06, DD-r²SCAN, HISS and r²SCAN"}, "the_lower_barrier_on_the_curves_is": {"the hole's": "HSE06, DD-r²SCAN, HISS and r²SCAN"}, "the_electron's_capture_is": {"inverted": "HSE06, DD-r²SCAN, HISS and r²SCAN"}, "the_hole's_capture_is": {"inverted": "HSE06, DD-r²SCAN, HISS and r²SCAN"}, "range_of_λ_among_the_hybrids_as_percent_of_its_mean": 7}, "atoms_in_HSE06": {"orbital_that_takes_the_carrier": "By Löwdin's projections at x = 0.5 and one k-point, which can make like atoms differ, it has 61% on Se1 (mostly p), 6% on O1 (mostly p) and 6% on O2 (mostly p), and 1% on the half of the atoms that is furthest from the defect.", "bonds_and_near_distances_that_change_most_Å_from_+1_to_0": ["O1–Al6 2.052 → 1.914", "Al5–O2 2.034 → 1.908", "Al4–Se1 2.330 → 2.246", "Al3–Se1 2.327 → 2.245", "Al4–O4 1.939 → 2.018", "Al3–O3 1.940 → 2.018"], "columns": "atom | place at x = 0, in Å from the defect's middle | move to x = 1, in Å | moments at x = 0 and 1, in μB | Bader charges likewise", "nearest_atoms": ["Se1 | 0.00 0.00 0.00 | 0.03 0.06 0.00 | 0.55 0.00 | -0.96 -1.57", "Al1 | 0.99 -1.66 -1.01 | -0.01 0.04 0.03 | 0.01 0.00 | 2.56 2.55", "Al2 | -1.94 0.02 1.00 | 0.04 0.01 -0.03 | 0.01 0.00 | 2.56 2.55", "Al3 | 0.82 1.63 1.45 | 0.01 -0.07 0.01 | 0.03 0.00 | 2.56 2.56", "Al4 | 1.01 1.52 -1.45 | -0.07 -0.02 -0.02 | 0.03 0.00 | 2.56 2.56", "O1 | -0.76 1.53 -2.12 | -0.04 0.08 -0.10 | 0.08 0.00 | -1.68 -1.73", "O2 | 1.70 0.11 2.12 | 0.08 0.00 0.10 | 0.07 0.00 | -1.69 -1.73", "O3 | 0.14 2.77 0.03 | -0.01 0.02 -0.01 | 0.00 0.00 | -1.72 -1.72", "O4 | 2.34 1.50 -0.04 | 0.02 0.00 0.01 | 0.00 0.00 | -1.72 -1.72", "Al5 | 3.22 0.09 3.48 | -0.01 -0.01 0.01 | 0.01 0.00 | 2.59 2.59", "Al6 | -1.54 2.84 -3.49 | 0.00 -0.01 -0.01 | 0.01 0.00 | 2.59 2.59"]}, "curves_in_HSE06": {"columns": "x | Q in u½Å | the cell's energy in eV above its own minimum, of Se_O(+1) | of Se_O(0). Brackets mark a point that the curve leaves out, as one charge's electrons are changing their state there or before it, and a dash one that wasn't obtained.", "points": ["-1.88 | -2.52 | 2.600 | 6.482", "-1.38 | -1.85 | 1.400 | 4.484", "-0.90 | -1.21 | 0.599 | 2.904", "-0.44 | -0.58 | 0.140 | 1.676", "0.00 | 0.00 | 0.000 | 0.824", "0.25 | 0.33 | 0.046 | 0.468", "0.50 | 0.67 | 0.185 | 0.210", "0.75 | 1.00 | 0.417 | 0.053", "1.00 | 1.34 | 0.742 | 0.000", "1.41 | 1.88 | 1.474 | 0.145", "1.83 | 2.44 | 2.474 | 0.608", "2.24 | 3.00 | (3.583) | 1.411", "2.67 | 3.58 | – | 2.614"]}, "host_crystal": {"primitive_cell_Å": ["-4.7596 0.0000 0.0000", "2.3798 -4.1219 0.0000", "-2.3798 1.3740 4.3321"], "supercell_matrix": [[-2, -3, -1], [0, 2, -1], [3, 0, -1]], "nearest_image_Å": 12.7, "means_over_directions_in_r²SCAN": {"optical_permittivity": 3.1, "static_permittivity": 10.1, "mean_longitudinal_optical_phonon_meV": 108}, "masses_of_one_band_and_valley_in_HSE06": {"electron": {"density_of_states": 0.38, "harmonic_mean": 0.38}, "hole": {"density_of_states": 2.1, "harmonic_mean": 0.9}}}, "notes_on_the_results": {"notes_with_values_in_HSE06_unless_they_name_another_method": ["Se_O(+1) is never the lowest charge (a negative U), by at least 0.04 eV: +4 and 0 are equal at 2.39 eV from the valence band's edge."]}, "run_times": ["HSE06 relaxation and search for lower electronic states in our DFT code, 3 runs (190 atoms): 19 to 21 s each on one H100.", "HSE06 in our DFT code: both charges' relaxations, the points of both curves, and the searches for lower electronic states (190 atoms): 142 s on one H100.", "HSE06 relaxation of the perfect supercell, and band edges in the primitive cell, in our DFT code (190 atoms): 22 s on one H200.", "HSE06 electron–phonon couplings with the band edges in our DFT code (190 atoms): 134 s on one H100.", "DD-r²SCAN in our DFT code: both charges' relaxations, the points of both curves, and the searches for lower electronic states (190 atoms): 236 s on one H100.", "DD-r²SCAN relaxation of the perfect supercell, and band edges in the primitive cell, in our DFT code (190 atoms): 14 s on one H200.", "HISS in our DFT code: both charges' relaxations, the points of both curves, and the searches for lower electronic states (190 atoms): 331 s on one H100.", "HISS relaxation of the perfect supercell, and band edges in the primitive cell, in our DFT code (190 atoms): 28 s on one H200.", "r²SCAN in our DFT code: both charges' relaxations, the points of both curves, and the searches for lower electronic states (190 atoms): 717 s on 32 vCPUs (AMD EPYC 9755).", "r²SCAN relaxation of the perfect supercell, and band edges in the primitive cell, in our DFT code (190 atoms): 12 s on 32 vCPUs (AMD EPYC)."]}